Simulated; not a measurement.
{"formula": "MoO3", "space_group": "P2_1/c", "property": "point defect", "of": {"defect": "O vacancy", "site": ["O", "4e", 0.2136, 0.0538, 0.5039]}, "method": {"name": "r²SCAN supercell at one k-point, searched from several starting structures in PBEsol, corrected for its size, and set against HSE06's band edges", "program": "VASP 6.6.1, with our DFT code for the band edges and the permittivity, and pydefect 0.10.1 for the correction", "known_error": "Seven anion vacancies' levels were 0.6 eV from measured ones on average; formation energies were 0.5 eV off for Schottky and Frenkel pairs, nearly all in halides, and a like calculation of neutral oxygen vacancies was 0.8 eV off."}, "notes": ["In such a compound of Mo, HSE06's gap may be too wide as well as too narrow, and the levels' depths err with it. The edges' error also passes into the formation energies of charged states, and of those with a shallow or localised carrier.", "The remaining notes are on the crystal's structure and ground state.", "The gap in r²SCAN is typically 20 to 30% too narrow, by our tests."], "caution": "Some of these results are doubtful; see the notes after them.", "values": {"host_band_gap_eV": 2.83, "stable_charges": [2, 1], "further_charges_may_be_stable": true, "transition_levels": [{"charges": "+2/+1", "above_valence_band_eV": null, "below_conduction_band_eV": null}], "formation_energy_with_fermi_level_at_valence_band_top_eV": {"+2": -3.96, "+1": null}, "formation_energy_with_fermi_level_in_mid_gap_eV": -1.14, "growth_for_these_energies": {"favours_the_defect": "most", "chemical_potentials_from_elements_at_0_K_eV": {"O": -1.22}, "in_equilibrium_with": ["solid Mo₉O₂₆ from the Materials Project"]}, "opposite_growth": {"chemical_potentials_from_elements_at_0_K_eV": {"O": -1.1}, "in_equilibrium_with": ["O₂ gas at 1000 K and 1 bar"], "adds_to_formation_energy_eV": 0.12}, "unpaired_electrons": {"+2": 0, "+1": 1}}, "structure": {"cell": {"a": 7.192, "b": 7.62, "c": 10.526, "beta": 131.97}, "sites": [["Mo", "4e", 0.0389, 0.0436, 0.2871], ["Mo", "4e", 0.4589, 0.5349, 0.7083], ["O", "4e", 0.0221, 0.239, 0.7294], ["O", "4e", 0.2073, 0.0139, 0.9976], ["O", "4e", 0.2136, 0.0538, 0.5039], ["O", "4e", 0.284, 0.5351, 0.2835], ["O", "4e", 0.2864, 0.5357, 0.7883], ["O", "4e", 0.4894, 0.739, 0.2071]], "relaxed_in": "r²SCAN", "starting_structure": "a calculated one from the Materials Project"}, "ground_state": {"method": "r²SCAN", "program": "our DFT code", "energy_above_hull_meV_per_atom": 0, "magnetic_order": "none"}, "notes_on_the_results": {"notes": ["Charges from +2 to 0 were calculated, in a supercell of 64 atoms whose images lie 10.5 Å apart. There, at one mean-value k-point, away from Γ, VASP relaxed six defect structures with PBEsol, and then, with r²SCAN, the best at each charge that the defect held. A relaxation stops, often at its first step in the second functional, once it is predicted to gain under 4 meV more in the first or 8 meV in the second, and that gain is counted. One that runs out of steps may have up to 50 meV left. The size correction (after Kumagai and Oba) uses a static permittivity of 8 to over 200 by axis. Of three sites it is on the one that is lowest at a charge of +2, by 0.24 and 0.94 eV in PBEsol. Its other charges were started only there, and on another site its levels may differ. Of the six sites that O has, only three were calculated.", "Aligned by the mean electrostatic potential, HSE06's valence-band top lies 0.65 eV below r²SCAN's, and its conduction-band bottom 0.23 eV above r²SCAN's, whose gap is 1.94 eV with the supercell's settings. Unless it is said below, a deep level stays put while those edges move, so its depth changes by that edge's shift.", "It isn't known whether the defect can turn negative.", "At a charge of +2, its nearest Mo (at first 1.72 Å away) moves about 0.7 Å outwards. At a charge of +1 the defect has the localised electron. 31% of its orbital is on one Mo, with 30% in all on two more Mo, up to 5.1 Å away. The first Mo's 6 bonds to O, of 1.71 to 2.13 Å, change by between −0.04 and +0.06 Å.", "The following capture's numbers are only for information, and aren't settled, since the energy of one of its two charges isn't. At a charge of +1 the defect can capture a hole from the valence-band top, which frees 2.56 eV. The atoms then move, by 1.4 amu^½ Å in mass-weighted distance, and give 0.92 eV to phonons, so the emission peaks at 1.64 eV. Of that relaxation, 0.70 eV is the correction for the cell's size, mostly for the ions' polarisation beyond it. The motion and its forces are only those within the cell. By the forces that set off that motion, the phonons' mean energy is 87 meV, and so the Huang–Rhys factor is 11. That makes the band 0.66 eV wide at half its height in the cold, and 0.69 eV at 300 K. The two states' parabolas cross 0.74 eV up, which is the classical barrier to capture without light. Any error in HSE06's gap passes into these energies.", "At a charge of +1 the electron is loosely trapped. In our tests such ones came out up to 1.1 eV deeper than in HSE06, so that charge's energy and levels aren't settled. Whether a charge more negative than +1 is stable isn't known, since that turns on an energy that this method can't give.", "These numbers aren't settled, and are only for information. With the Fermi level at the valence-band top, the formation energy came out at −1.41 eV at a charge of +1 and 1.41 eV or less at 0. A bound isn't a run's energy, but that of the next charge with a weakly bound carrier added. A localised carrier's energy is from an orbital of the distorted cell without it, and moves with its band edge from r²SCAN to HSE06. Counted from the valence-band top, the runs put the level (+2/+1) at 2.56 eV.", "O₂ is taken as no richer than at 1000 K and 1 bar, and all else is at 0 K. With the Fermi level less than 1.98 eV above the valence-band top its energy is below zero, so it would form until it had pushed the Fermi level back."]}, "run_times": {"this_property": ["Our DFT code, r²SCAN single point (32 atoms, 24 k-points): 17 s on 4 vCPUs (Intel Xeon).", "Our DFT code, HSE06 single point (32 atoms, 24 k-points): 85 s on 16 vCPUs (AMD EPYC).", "Our DFT code, r²SCAN single point with band energies (32 atoms, 54 k-points, bands at 4 k-points): 10 s on 16 vCPUs (AMD EPYC).", "Our DFT code, r²SCAN DFPT Γ-point phonons, permittivity and Born charges with their ground state (32 atoms, 36 k-points, 36-point k-mesh for the density and further k-points of its own for the field's response): 2.8 min on 16 vCPUs (AMD EPYC).", "Our DFT code, r²SCAN DFPT Γ-point phonons with their ground state (32 atoms, 128 k-points): 3.6 min on 16 vCPUs (AMD EPYC).", "pydefect, finite-size charge corrections, 10 runs: 2 to 4 s each on 4 vCPUs (AMD EPYC), summing to 30 s.", "Its runs, timed or not, include those on the perfect crystal, and any on an element, but not those behind its hull of competing phases."]}}